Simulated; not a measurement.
{"series": "Pt(CH3)2(CO)* → Pt(CH3)2* + CO*, on the clean faces of conductors", "what_changes": "the face", "about": "These values are gathered from the members' own records, and the series may have further members that aren't given here. A pair of members is compared in the methods that have both. The methods disagree on it if two put it in opposite orders, each by more than any stated margin, and it's otherwise too close to tell if one is within that margin. Signs are counted likewise. A percentage is null where the mean size is within the margin. Agreement between methods doesn't show that they're right.", "quantities": [{"quantity": "the reaction's energy, in eV", "methods_and_checks": ["Plane-wave PAW DFT. rev-vdW-DF2 made the structures and vibrations, from starts that learned potentials proposed, and r²SCAN+rVV10, optB88-vdW and RPBE are single points on those structures. optB88-vdW is close kin to rev-vdW-DF2, so their agreement shows little, and RPBE has no dispersion, so it binds large fragments too weakly. A star marks what is adsorbed. Each fragment is alone in its cell on a clean face, where a film that grows is crowded and rough. Energies are electronic, with no zero-point energy unless they say so. Against 9 binding energies of H, O and small molecules on Ru, Rh and Ir, derived from measurements, the mean absolute error was 0.33 eV (29% of the mean size) in rev-vdW-DF2, 0.49 (43%) in r²SCAN+rVV10, 0.33 (29%) in optB88-vdW and 0.29 (25%) in RPBE. In rev-vdW-DF2, all of them were too strong. RPBE's error is mostly that of NH₃ and two alkanes, which it binds too weakly or not at all. In rev-vdW-DF2, 7 differences between them of over 0.2 eV (0.61 on average) were 25% off, and 100% had the right sign. So rev-vdW-DF2 missed our pass mark (0.2 eV and 25%, with differences under 50% off and 85% right in sign). Trends between faces are barely tested. No measured case had a halogen, a precursor or a large ligand, or was on Mo or a compound. In all 26 whole reactions that were checked against tabulated enthalpies (of metal halides, carbonyls and RuO₄), all four methods put the way from the gaseous precursor to the film too far uphill, by a mean 1.6 to 1.9 eV a molecule (47% to 57% of the mean size). Their spread doesn't show this error, and how it's shared among the steps is unknown."], "members": [{"member": "Pt(111)", "rev-vdW-DF2": -0.24, "r²SCAN+rVV10": -0.27, "optB88-vdW": -0.21, "RPBE": -0.26}, {"member": "PtSi(011)", "note": "Pt(CH3)2* has a pose 0.10 eV lower in rev-vdW-DF2 that counts as broken, though its Pt–C distance is only 2.73 Å, so its energy depends on where a bond is taken to end.", "rev-vdW-DF2": 0.01, "r²SCAN+rVV10": -0.03, "optB88-vdW": -0.01, "RPBE": -0.12}], "agreement": {"margin": 0.05, "all methods but RPBE": {"on_each_member's_sign": {"agree": 1, "disagree": 0, "too_close_to_tell": 1}, "on_each_pair's_order": {"agree": 1, "disagree": 0}}, "all methods": {"on_each_member's_sign": {"agree": 1, "disagree": 0, "too_close_to_tell": 1}, "on_each_pair's_order": {"agree": 1, "disagree": 0}}, "r²SCAN+rVV10 against rev-vdW-DF2": {"on_each_member's_sign": {"agree": 1, "disagree": 0, "too_close_to_tell": 1}, "on_each_pair's_order": {"agree": 1, "disagree": 0}, "mean_difference": -0.035, "mean_absolute_difference_as_percent_of_the_mean_size": 28.0, "mean_absolute_difference_in_changes_between_members_as_percent_of_their_mean_size": 4.0}, "optB88-vdW against rev-vdW-DF2": {"on_each_member's_sign": {"agree": 1, "disagree": 0, "too_close_to_tell": 1}, "on_each_pair's_order": {"agree": 1, "disagree": 0}, "mean_difference": 0.005, "mean_absolute_difference_as_percent_of_the_mean_size": 20.0, "mean_absolute_difference_in_changes_between_members_as_percent_of_their_mean_size": 20.0}, "RPBE against rev-vdW-DF2": {"on_each_member's_sign": {"agree": 1, "disagree": 0, "too_close_to_tell": 1}, "on_each_pair's_order": {"agree": 1, "disagree": 0}, "mean_difference": -0.075, "mean_absolute_difference_as_percent_of_the_mean_size": 60.0, "mean_absolute_difference_in_changes_between_members_as_percent_of_their_mean_size": 44.0}}}, {"quantity": "the barrier, as the rise from the reactants to the highest of them, the top and the products, in eV", "methods_and_checks": ["Plane-wave PAW DFT. rev-vdW-DF2 made the structures and vibrations, from starts that learned potentials proposed, and r²SCAN+rVV10, optB88-vdW and RPBE are single points on those structures. optB88-vdW is close kin to rev-vdW-DF2, so their agreement shows little, and RPBE has no dispersion, so it binds large fragments too weakly. A star marks what is adsorbed. Each fragment is alone in its cell on a clean face, where a film that grows is crowded and rough. Energies are electronic, with no zero-point energy unless they say so. Against 15 barriers of small molecules on Ru, Rh, Ir and NiAl, derived from measurements (three are those of functionals that match molecular beams, one of them RPBE), the mean absolute error was 0.41 eV (46% of the mean size) in rev-vdW-DF2, 0.50 (55%) in r²SCAN+rVV10, 0.35 (39%) in optB88-vdW and 0.16 (18%) in RPBE. On average rev-vdW-DF2 put the 7 from the gas 0.56 eV (77%) too low, the 5 splittings on the surface 0.29 eV (31%) too low and the 3 recombinations 0.28 eV (22%) too high. In rev-vdW-DF2, 29 differences between them of over 0.2 eV (0.87 on average) were 58% off, and 86% had the right sign. So rev-vdW-DF2 missed our pass mark (0.2 eV and 25%, with differences under 50% off and 85% right in sign). RPBE met it. Trends between faces are barely tested. No measured case had a halogen, a precursor or a large ligand, or was on Mo or a silicide. In all 26 whole reactions that were checked against tabulated enthalpies (of metal halides, carbonyls and RuO₄), all four methods put the way from the gaseous precursor to the film too far uphill, by a mean 1.6 to 1.9 eV a molecule (47% to 57% of the mean size). Their spread doesn't show this error, and how it's shared among the steps is unknown."], "members": [{"member": "Pt(111)", "rev-vdW-DF2": 0.25, "r²SCAN+rVV10": 0.19, "optB88-vdW": 0.23, "RPBE": 0.27}, {"member": "PtSi(011)", "note": "Pt(CH3)2* has a pose 0.10 eV lower in rev-vdW-DF2 that counts as broken, though its Pt–C distance is only 2.73 Å, so its energy depends on where a bond is taken to end.", "rev-vdW-DF2": 0.36, "r²SCAN+rVV10": 0.38, "optB88-vdW": 0.33, "RPBE": 0.37}], "agreement": {"margin": 0.05, "all methods but RPBE": {"on_each_member's_sign": {"agree": 2, "disagree": 0}, "on_each_pair's_order": {"agree": 1, "disagree": 0}}, "all methods": {"on_each_member's_sign": {"agree": 2, "disagree": 0}, "on_each_pair's_order": {"agree": 1, "disagree": 0}}, "r²SCAN+rVV10 against rev-vdW-DF2": {"on_each_member's_sign": {"agree": 2, "disagree": 0}, "on_each_pair's_order": {"agree": 1, "disagree": 0}, "mean_difference": -0.02, "mean_absolute_difference_as_percent_of_the_mean_size": 13.1, "mean_absolute_difference_in_changes_between_members_as_percent_of_their_mean_size": 72.7}, "optB88-vdW against rev-vdW-DF2": {"on_each_member's_sign": {"agree": 2, "disagree": 0}, "on_each_pair's_order": {"agree": 1, "disagree": 0}, "mean_difference": -0.025, "mean_absolute_difference_as_percent_of_the_mean_size": 8.2, "mean_absolute_difference_in_changes_between_members_as_percent_of_their_mean_size": 9.1}, "RPBE against rev-vdW-DF2": {"on_each_member's_sign": {"agree": 2, "disagree": 0}, "on_each_pair's_order": {"agree": 1, "disagree": 0}, "mean_difference": 0.015, "mean_absolute_difference_as_percent_of_the_mean_size": 4.9, "mean_absolute_difference_in_changes_between_members_as_percent_of_their_mean_size": 9.1}}}]}